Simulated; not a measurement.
{"formula": "KNdS2", "space_group": "R-3m", "property": "band gap", "method": {"name": "HSE06, without phonons or spin–orbit coupling", "program": "our DFT code", "known_error": "In our tests on six semiconductors with 4f electrons in the core, HSE06's gap was narrower than the measured one, mostly an edge of absorption, by 0.35 eV on average and by up to 0.6."}, "notes": ["Real 4f levels can lie within the gap, and absorb light below it.", "Coordinates of k are in the reciprocal axes of the conventional cell.", "The remaining notes are on the crystal's structure and ground state.", "Nd is calculated as trivalent, with its 4f electrons held in the core, so their moment and levels are left out. Its PAW file is pslibrary's, regenerated with an added f projector that was set by agreement with VASP."], "caution": "The crystal's structure or ground state is in some doubt; see the notes after the results.", "structure": {"cell": {"a": 4.17, "c": 21.857}, "sites": [["K", "3a", 0, 0, 0], ["Nd", "3b", 0, 0, 0.5], ["S", "6c", 0, 0, 0.237]], "relaxed_in": "r²SCAN+rVV10", "starting_structure": "a measured one from the Crystallography Open Database"}, "values": {"band_gap_eV": 3.12, "gap_type": "indirect", "valence_top_at": "Γ", "conduction_bottom_at": "zone-boundary point k = (0, 0.5, 1)", "least_direct_gap_eV": 3.65, "least_direct_gap_at": "zone-boundary point k = (0, 0.5, 1)"}, "ground_state": {"method": "r²SCAN+rVV10", "program": "our DFT code", "energy_above_hull_meV_per_atom": 0, "band_gap_eV": 2.53, "magnetic_order_without_4f_moments": "none"}, "notes_on_the_results": {"notes": ["The remaining notes are on the crystal's structure and ground state.", "Learned potentials relaxed some other structures of this formula and put them higher, and DFT didn't calculate them, so one may still be lower."]}, "run_times": {"this_property": ["Our DFT code, HSE06 single point with band energies (4 atoms, 108 k-points, bands at 2 k-points): 20 s on 16 vCPUs (AMD EPYC)."]}}